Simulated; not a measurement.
{"formula": "Y2ScVO6", "space_group": "R3", "property": "band gap and magnetic moments under pressure", "method": {"name": "r²SCAN+U (U = 1 eV on V), from cells of slightly less and more volume with the shape and atoms relaxed, at 0 K", "program": "dft", "known_error": "In our tests of r²SCAN on nine mostly stiff crystals without moments, the gap's dE/d ln V was on average 1.0 eV from the measured one and its dE/dP 7 meV per GPa, though a soft crystal's error per GPa can be many times that, and those tests say nothing of a magnet's slopes."}, "notes": ["The remaining notes are on the crystal's structure and ground state.", "In our tests on oxides, the gap in r²SCAN with a U missed measured ones by 0.5 eV on average, and was about as often too wide as too narrow.", "r²SCAN+U can choose the wrong magnetic order, or give one to a crystal that really has none."], "caution": "Some of these results are doubtful; see the notes after them.", "structure": {"cell": {"a": 5.496, "c": 14.077}, "sites": [["Y", "3a", 0, 0, 0], ["Y", "3a", 0, 0, 0.4969], ["Sc", "3a", 0, 0, 0.2209], ["V", "3a", 0, 0, 0.7179], ["O", "9b", 0.0639, 0.3464, 0.7876], ["O", "9b", 0.0702, 0.7121, 0.2898]], "relaxed_in": "r²SCAN+U (U = 1 eV on V)", "starting_structure": "a calculated one from the Alexandria database"}, "values": {"gap_slope_with_pressure_meV_per_GPa": null, "gap_slope_with_log_volume_eV": null, "least_direct_gap_slope_with_log_volume_eV": null, "log_moment_slope_with_log_volume": null, "hydrostatic_bulk_modulus_GPa": null}, "ground_state": {"method": "r²SCAN+U", "program": "dft", "energy_above_hull_meV_per_atom": 59, "band_gap_eV": 1.56, "magnetic_order": "antiferromagnetic", "kind_of_order_is_decided_in_this_method": false}, "notes_on_the_results": {"notes": ["Under pressure the cell has a strain that costs next to nothing, so no slope is given.", "Its elastic constants didn't settle whether the structure is mechanically stable, and these results are for it with its symmetry kept.", "The remaining notes are on the crystal's structure and ground state.", "The magnetic order is undecided, since the lowest states are too close to rank with confidence.", "The gap depends on the order: in r²SCAN+U and on the same k-points, another state, with a net moment of 2.0 μB per formula unit, has a gap that is 0.07 eV narrower."]}, "run_times": {"this_property": ["r²SCAN+U relaxation in a fixed cell, 7 runs (20 atoms, 168 k-points, spin-polarised): from 92 s (2 steps) to 11 min (13 steps) on 16 vCPUs (AMD EPYC), summing to 37 min."]}}